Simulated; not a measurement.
{"formula": "MnIrZnGa", "space_group": "F-43m", "property": "Mössbauer parameters", "of": {"nucleus": "193Ir"}, "method": {"name": "r²SCAN", "program": "dft", "known_error": "In our tests its isomer shifts missed 7 measured ones by 0.12 mm/s on average, of a range of 2.5, but none was in an alloy."}, "notes": ["The parameters are for atoms at rest. They are calculated with harder PAW data than usual. Velocities are for the γ ray of 73 keV.", "The hyperfine field rests on the calculated magnetic order, leaves out its orbital and dipolar parts, which can be as large, and isn't given as a value. It has hardly been tested at this nucleus, and may be several times off.", "The isomer shift is against Ir metal, from the density at the nucleus by a straight line that is fitted to the measured shifts of 7 sites. So few sites make the known error itself unsure, and five of them are complex ions, which we calculated in salts of our own choice.", "The values leave out spin–orbit coupling.", "The remaining notes are on the crystal's structure and ground state.", "r²SCAN can give a metal moments that are too large, or that the real one lacks, and can choose the wrong order."], "structure": {"cell": {"a": 6.052}, "sites": [["Mn", "4a", 0, 0, 0], ["Ir", "4b", 0.5, 0.5, 0.5], ["Zn", "4c", 0.25, 0.25, 0.25], ["Ga", "4d", 0.75, 0.75, 0.75]], "relaxed_in": "r²SCAN", "starting_structure": "a calculated one from the Open Quantum Materials Database"}, "values": {"sites": {"Ir": {"isomer_shift_mm_per_s": -0.23, "quadrupole_splitting_mm_per_s": 0, "contact_hyperfine_field_T": null}}}, "ground_state": {"method": "r²SCAN", "program": "dft", "energy_above_hull_meV_per_atom": 24, "magnetic_order": "ferromagnetic"}, "notes_on_the_results": {"notes": ["At Ir the calculation gives a contact hyperfine field of −16.1 T, counted as positive along the crystal's net spin moment.", "By Löwdin's projections, Ir's d orbitals hold 8.34 electrons. These counts move charge from anions to cations, so they compare only between sites with like neighbours, and to about 0.03 electron."]}, "run_times": {"this_property": ["r²SCAN single point with electric field gradients (4 atoms, 26×26×26 k-mesh, spin-polarised, 800 eV cutoff): 2.1 min on 16 vCPUs (Intel Xeon).", "r²SCAN single point with electric field gradients (4 atoms, 19×19×19 k-mesh, spin-polarised, 800 eV cutoff): 4.7 min on 4 vCPUs (Intel Xeon).", "r²SCAN single point (4 atoms, 16×16×16 k-mesh, spin-polarised): 83 s on 4 vCPUs (Intel Xeon).", "Together these used 59 vCPU-minutes."]}}